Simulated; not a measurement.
{"formula": "CsTh2(PO4)3", "space_group": "C2/c", "property": "Seebeck coefficient against doping and temperature", "of": {"carriers": "holes"}, "method": {"name": "Boltzmann equation at a constant relaxation time, on HSE06's bands with spin–orbit coupling, as our own script fitted them to its levels and r²SCAN's", "program": "The DFT code and BoltzTraP2 26.3.1", "known_error": "In our only tests with gaps over 1 eV in r²SCAN, on three oxides and TiCoSb, whose gaps reach 2.2 eV, it fell short of all 14 measured coefficients, typically by a third. Our checks add no k-points between the lines that a note describes, so a value can occasionally be off by several times what they show, above all where many bands cross near an edge, as in a supercell."}, "notes": ["Each mass is that of one parabolic band with as many holes and the same conductivity or Seebeck coefficient.", "The values without an axis are for grains of all orientations side by side. In so low a symmetry the axes are the conductivity's principal ones, which are found anew at each doping and temperature.", "While one sign of carrier conducts, the coefficient depends on how the relaxation time changes with energy, and not on its length. The second set of values has scattering in proportion to the density of states, which in doped crystals missed measurements by more, nearly always falling short, and sometimes had the wrong sign.", "Doping only moves the Fermi level in the static crystal's bands, which is crude at 10²¹ per cm³. Phonon drag and polarons are left out, and whether the crystal can be so doped or so heated isn't calculated.", "The remaining notes are on the crystal's structure and ground state.", "The gap in r²SCAN is typically 20 to 30% too narrow, by our tests."], "caution": "Some of these results are doubtful; see the notes after them.", "structure": {"cell": {"a": 17.996, "b": 6.992, "c": 8.189, "beta": 103.22}, "sites": [["Cs", "4e", 0, 0.0879, 0.25], ["Th", "8f", 0.155, 0.4065, 0.0318], ["P", "4e", 0, 0.5889, 0.25], ["P", "8f", 0.1929, 0.0918, 0.6791], ["O", "8f", 0.0275, 0.2937, 0.9108], ["O", "8f", 0.0718, 0.4694, 0.2428], ["O", "8f", 0.1473, 0.0931, 0.1445], ["O", "8f", 0.156, 0.2563, 0.5681], ["O", "8f", 0.2044, 0.1521, 0.8671], ["O", "8f", 0.2229, 0.4466, 0.3304]], "relaxed_in": "r²SCAN", "starting_structure": "a calculated one from the Materials Project"}, "values": {"net_doping_per_cm3": [1e+18, 1e+19, 1e+20, 1e+21], "seebeck_coefficient_microvolt_per_K": {"300 K": [668, 470, 274, 97], "600 K": [747, 548, 351, 160], "900 K": [790, 592, 394, 199]}, "seebeck_coefficient_with_scattering_by_density_of_states_microvolt_per_K": {"300 K": [627, 429, 233, 45], "600 K": [700, 501, 303, 109], "900 K": [746, 548, 350, 154]}, "seebeck_coefficient_by_axis_microvolt_per_K": {"best conducting": {"300 K": [666, 468, 271, 87], "600 K": [738, 539, 342, 148], "900 K": [779, 580, 382, 186]}, "second": {"300 K": [663, 465, 270, 107], "600 K": [755, 557, 360, 172], "900 K": [804, 606, 408, 214]}, "third": {"300 K": [697, 499, 302, 126], "600 K": [773, 574, 377, 183], "900 K": [812, 614, 416, 219]}}, "conductivity_over_relaxation_time_1e18_per_ohm_m_s": {"300 K": [0.0072, 0.072, 0.71, 5.6], "600 K": [0.0045, 0.045, 0.44, 3.7], "900 K": [0.0031, 0.031, 0.3, 2.7]}, "conductivity_over_relaxation_time_by_axis_1e18_per_ohm_m_s": {"best conducting": {"300 K": [0.014, 0.14, 1.4, 10], "600 K": [0.0083, 0.083, 0.81, 6.6], "900 K": [0.0053, 0.053, 0.53, 4.5]}, "second": {"300 K": [0.0055, 0.055, 0.53, 4.1], "600 K": [0.0035, 0.035, 0.35, 3.0], "900 K": [0.0025, 0.025, 0.25, 2.2]}, "third": {"300 K": [0.0023, 0.023, 0.23, 2.1], "600 K": [0.0018, 0.018, 0.18, 1.6], "900 K": [0.0013, 0.013, 0.13, 1.2]}}, "fermi_level_below_the_valence_band_top_eV": {"300 K": [-0.14, -0.08, -0.02, 0.06], "600 K": [-0.35, -0.23, -0.11, 0.02], "900 K": [-0.58, -0.4, -0.22, -0.03]}, "conductivity_mass_in_electron_masses": {"300 K": [3.9, 3.9, 4.0, 5.1], "600 K": [6.2, 6.2, 6.3, 7.6], "900 K": [9.2, 9.2, 9.3, 11]}, "seebeck_mass_in_electron_masses": {"300 K": [3.9, 3.9, 3.8, 3.5], "600 K": [3.6, 3.6, 3.5, 3.3], "900 K": [3.3, 3.3, 3.3, 3.2]}, "highest_power_factor_over_relaxation_time_1e10_W_per_m_K2_s": {"300 K": 6.9, "600 K": 9.7, "900 K": 11}, "doping_at_that_power_factor_per_cm3": {"300 K": 4e+20, "600 K": 7e+20, "900 K": 1e+21}, "seebeck_coefficient_at_that_power_factor_microvolt_per_K": {"300 K": 171, "600 K": 187, "900 K": 199}, "gap_of_these_bands_eV": 6.93}, "ground_state": {"method": "r²SCAN", "program": "dft", "energy_above_hull_meV_per_atom": 0, "magnetic_order": "none"}, "notes_on_the_results": {"notes": ["The bands are r²SCAN's, corrected by a fit to HSE06's own levels at 34 k-points. Near the edges the fit misses a point that is left out of it by about 5 meV, on average.", "The bands have a gap of 6.93 eV, against a gap of 5.23 eV in r²SCAN with spin–orbit coupling. HSE06 places f bands only roughly, so these results would be unreliable if the narrow f bands of Th lay near a band edge, which this calculation doesn't tell.", "Within 0.3 eV of their top, the valence bands have maxima at Γ (one valley), at the zone-boundary point k = (0, 0, 0.5) (one valley, 0.07 eV lower), at the zone-boundary point k = (0.5, 0.5, 0) (one valley, 0.12 eV lower), at a point near k = (0, 0.37, 0) (2 valleys, 0.17 eV lower) and further off at other points. Here k is in the reciprocal axes of the conventional cell. Valleys with a barrier of under 15 meV between them count as one. Where two bands cross, the interpolation can make the crossing look like a valley.", "The sums count the calculated bands' states within 1.2 eV of the band edges, with BoltzTraP2's limit on the Fermi function's argument (fd._FD_XMAX) set to 60. For the second set, our script finds the mean squared velocity at each energy in bins of 0.005 meV, on up to eight randomly shifted k-meshes.", "BoltzTraP2 interpolated the bands from 431 k-points that symmetry leaves distinct, and misses further points near the edges by about 1 meV. The crystal's lattice planes lie up to 8.8 Å apart, so each k-point near a band edge was put on a line of 16 across the zone, at right angles to those planes. As a check, the sums were repeated with lines of half as many, and with a Fourier series that is smoother from one line to the next, each time with other random shifts. That changes the given tables of Seebeck coefficients and conductivities by 3% or less, with a coefficient's size taken as at least 86 μV/K and at most 500.", "The highest power factor is sought among the dopings of 10¹⁷ to 10²¹ per cm³ that give the coefficient the carriers' own sign, and leave the Fermi level within 0.5 eV of the gap. At 900 K it is still rising at one of those limits."]}, "run_times": {"this_property": ["r²SCAN+SOC single point with band energies, 5 runs (36 atoms, 30 k-points): from 17 s (bands at 4 k-points) to 93 s (bands at 34 k-points) on 16 vCPUs, summing to 4.2 min.", "Gaussian-process model of a hybrid's correction to the bands, 3 runs: 1 s each on 4 vCPUs (AMD EPYC), summing to 3 s.", "HSE06+SOC single point with band energies, 5 runs (36 atoms, 9 k-points, bands at 6 k-points, light settings): 2.3 to 3.8 min each on 32 vCPUs (Intel Xeon), summing to 15 min.", "r²SCAN+SOC single point with band energies, 7 runs (36 atoms, 30 k-points): from 88 s to 7.0 min (both of those: bands at 52 k-points) on 16 vCPUs (Intel Xeon), summing to 24 min.", "BoltzTraP2, band interpolation and Boltzmann transport, 3 runs (36 atoms, 45 bands): from 25 s to 34 s (both of those: 431 irreducible k-points) on 4 vCPUs (AMD EPYC), summing to 85 s.", "BoltzTraP2, band interpolation and search for valleys (36 atoms, 45 bands, 74 irreducible k-points): 3 s on 4 vCPUs (AMD EPYC).", "Together these used 15 vCPU-hours."]}}